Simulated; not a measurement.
{"formula": "MgNiSi2", "space_group": "P2_1/m", "property": "orbital make-up of the electronic states", "method": {"name": "r²SCAN, with Löwdin's projections of the states", "program": "our DFT code", "known_error": "In our tests on 61 crystals, our DFT code and VASP agreed within 0.05 eV on a centre and 1 point on a share nine times in ten, but another choice of orbitals often changes a share by 10 to 60% of itself, and typically moves a centre by 0.1 eV, or by 0.3 for an early metal's d and 0.7 for a metal's p."}, "notes": ["Our DFT code projects the states on free atoms' orbitals, made orthogonal by Löwdin's method, and our own script averages over energy, so counts and shares are approximate.", "A shell's centre is the mean energy of the middle 80% of its filled states, over all its element's atoms, and its marks are the means around their 10% and 90% points. Its count includes its share of the bonds, so a formally empty shell has one too.", "Energies are from the Fermi level, and states are counted down to −12 eV, or −17 for Si 3p. A shell may have gaps between its marks, so its centre is a mean and needn't be a level. Weight in a distant band can pull a mark far out, and the centre too.", "Densities of states are of both spins, and are converged to about 5%, except beside narrow peaks and in dips. Those at the Fermi level are averaged over about 0.1 eV, so beside a steep edge they take in its tail.", "The rest of the states lies in shells that aren't named, such as most elements' outer s, or in no orbital, as between the atoms. Most metals' empty p shells aren't projected on, so their neighbours' counts and shares take in part of that weight."], "structure": {"cell": {"a": 3.695, "b": 3.645, "c": 8.851, "beta": 98.38}, "sites": [["Mg", "2e", 0.1423, 0.25, 0.2223], ["Ni", "2e", 0.3086, 0.25, 0.6645], ["Si", "2e", 0.4212, 0.25, 0.9217], ["Si", "2e", 0.7498, 0.25, 0.4999]], "relaxed_in": "r²SCAN", "starting_structure": "a calculated one from the Alexandria database"}, "values": {"filled_shells": {"Ni 3d": {"electrons_per_atom": 9.0, "centre_eV": -2.7, "lower_mark_eV": -4.2, "upper_mark_eV": -1.3}, "Si 3p": {"electrons_per_atom": 3.2, "centre_eV": -4.16, "lower_mark_eV": -8.7, "upper_mark_eV": -0.9}}, "states_at_the_fermi_level_per_eV_per_atom": 0.28, "mean_states_per_eV_per_atom_in_ranges_from_the_fermi_level": {"−1.5 to 0 eV": 0.41, "−0.3 to 0 eV": 0.34, "0 to 0.3 eV": 0.23, "0 to 1.5 eV": 0.21}, "shares_at_the_fermi_level_percent": {"Si 3p": 50, "Ni 3d": 31, "the rest": 19}, "states_at_the_fermi_level_per_eV_per_atom_of_its_element": {"Ni 3d": 0.35, "Si 3p": 0.28}}, "ground_state": {"method": "r²SCAN", "program": "our DFT code", "energy_above_hull_meV_per_atom": 35, "magnetic_order": "none"}, "notes_on_the_results": {"notes": ["Within 1.5 eV of the Fermi level the density of states, per eV and atom and averaged over about 0.1 eV, is highest (0.52) at the lower end of that range. Within 1.5 eV of the Fermi level it is lowest (0.17) at +1.05 eV."]}, "run_times": {"this_property": ["Our DFT code, r²SCAN single point with density of states (8 atoms, 400 k-points, 2,592-point k-mesh for the density of states): 22 s on 16 vCPUs (AMD EPYC)."]}}